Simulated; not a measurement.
{"formula": "Cs2Li3I5", "space_group": "C2/m", "property": "lattice thermal conductivity", "of": {"temperature_K": 600}, "method": {"name": "the phonons' Boltzmann equation with three-phonon, four-phonon and isotope scattering, and wave-like tunnelling between branches, on forces from r²SCAN+rVV10", "program": "The DFT code, phono3py 4.13 and FourPhonon 1.3, with our own scripts for the force constants", "known_error": "In our tests near 300 K, some in PBEsol, crystals that were too anharmonic for this method or had imaginary modes came out at 0.3 to 4 times the measured value."}, "notes": ["The crystal is taken as perfectly ordered, and any mixing of its elements on one kind of site, as in a solid solution, would usually lower the conductivity, and greatly if their masses differ widely.", "An element's sites are numbered in the order in which the structure lists them.", "Wavevectors q are in the reciprocal axes of the conventional cell.", "The values leave out spin–orbit coupling.", "The remaining notes are on the crystal's structure and ground state.", "The gap of a halide in r²SCAN+rVV10 is typically 25 to 35% too narrow, by our tests.", "With spin–orbit coupling a gap in r²SCAN+rVV10 is usually too narrow, so it needn't be nearer the real one than the gap without."], "caution": "Some of these results are doubtful; see the notes after them.", "values": {"conductivity_W_per_m_K": null}, "structure": {"cell": {"a": 16.652, "b": 4.653, "c": 10.834, "beta": 115.58}, "sites": [["Cs", "4i", 0.1841, 0, 0.7256], ["Li", "2a", 0, 0, 0], ["Li", "4i", 0.4489, 0, 0.7071], ["I", "2d", 0, 0.5, 0.5], ["I", "4i", 0.1418, 0, 0.3079], ["I", "4i", 0.3972, 0, 0.0588]], "relaxed_in": "r²SCAN+rVV10", "starting_structure": "a calculated one from the Materials Project"}, "ground_state": {"method": "r²SCAN+rVV10", "program": "dft", "energy_above_hull_meV_per_atom": 0, "magnetic_order": "none"}, "notes_on_the_results": {"notes": ["The conductivity isn't settled, since in displacements as large as thermal motion's at 600 K the cubic forces are 46.0% of the harmonic ones, and we trust force constants of the lattice at rest only up to 30%. The fitted force constants give no imaginary phonon.", "Its phonons' widths are on average 58.5% of their frequencies, counting none as over 100%, where we trust this perturbation theory only up to 8%. Without four-phonon scattering, whose calculated rates are unsure once they are so high, the mean width would be 27.8%. The solution itself came to 0.14 W/(m K), as a mean over directions. That and the figures below may be far off, and count as no values. In our tests, crystals that were too anharmonic mostly came out at 0.4 to 0.9 times their measured conductivities, but CuI at 4 times. The force constants were fitted to the forces in 142 randomly displaced supercells, with Born charges found by perturbation theory with r²SCAN.", "By direction, the solution came to 0.15 W/(m K) along a, 0.13 along b and 0.13 along c, and its principal values are 0.13, 0.13 and 0.16. The lowest lies 6° from c.", "The heat capacity is 1.08 MJ/(m³ K). In displacements as large as classical thermal motion's, the cubic forces are 46% of the harmonic ones. The strongest bonds set that figure, which says little of a loosely held atom. Over all the modes, most of which carry little heat, the phonons' widths are on average 58.5% of their frequencies, and would be 27.8% without four-phonon scattering. Four-phonon collisions make 45% of the scattering of those that carry the heat.", "Half of the heat is carried by phonons below 16 cm⁻¹, and nine tenths below 67, in a spectrum that reaches 333 and whose widest gap runs from 193 to 274. Half is carried by free paths of over 2.9 nm, in modes that hold 0.40% of the heat capacity. Half is carried by phonons that are faster than 1.3 km/s, and half by those that live longer than 1.8 ps. These medians follow whichever modes still carry the heat, so more scattering can raise them.", "By frequency, in steps of 20 cm⁻¹ from zero, the shares of the heat are 61, 16, 10, 5, 2, 0, 0 and 0%, with 5% above 160. By branch, counted from the lowest at each wavevector, the first 6 carry 23, 26, 24, 2, 2 and 1%, and the other 24 together 23%.", "These are the 8 modes with the largest shares of the heat on this mesh of 1,050 wavevectors, each with its number of equivalent wavevectors, its frequency, speed and lifetime, and their joint share: branch 3 at q = (1/5, 0, 0), ×2, 11 cm⁻¹, 2.4 km/s, 15 ps, 6.3%; branch 3 at q = (1/5, 0, −1/7), ×2, 12 cm⁻¹, 2.3 km/s, 7.1 ps, 3.1%; branch 1 at q = (1/5, 0, 0), ×2, 6 cm⁻¹, 1.4 km/s, 18 ps, 2.8%; branch 3 at q = (0, 0, 1/7), ×2, 12 cm⁻¹, 2.3 km/s, 6.0 ps, 2.6%; branch 2 at q = (0, 0, 1/7), ×2, 7 cm⁻¹, 1.4 km/s, 16 ps, 2.6%; branch 2 at q = (1/5, 0, 0), ×2, 7 cm⁻¹, 1.6 km/s, 13 ps, 2.4%; branch 2 at q = (0, 1/15, 0), ×2, 8 cm⁻¹, 1.6 km/s, 7.8 ps, 1.8%; branch 1 at q = (1/5, 0, −1/7), ×2, 6 cm⁻¹, 1.2 km/s, 14 ps, 1.6%. The modes nearest Γ also stand for the longer waves that the mesh misses, so their shares, and those of the lowest frequencies, depend on the mesh. The four-phonon rates are sampled at random, so the lifetime and share of a mode that is scattered mostly that way can be far off.", "It would be 39% higher without four-phonon scattering, the same with one isotope of each element, and the same by relaxation times. Tunnelling between modes gives 67% of it, or 0.09 W/(m K), which is left out of the shares of the heat above. Our own correction for the longest sound waves, which phono3py's mesh samples poorly, gives 5% of the conductivity. In grains of 100 nm, whose walls scatter every phonon, it is 0.14 W/(m K), or 100% as much. That includes 0.09 W/(m K) of tunnelling, which was calculated again with the walls' scattering added to the modes' widths. Of the heat in those grains, tunnelling aside, half is carried below 17 cm⁻¹ and nine tenths below 69, and the lowest three branches carry 70%. With tunnelling, the conductivity within such a grain is 0.14 W/(m K) along a, 0.13 along b and 0.13 along c. Tunnelling isn't calculated again for the mean values without four-phonon scattering and with one isotope of each element, but is held at 0.09 W/(m K).", "By the fitted force constants, the lowest optical mode at Γ is 29 cm⁻¹, moving the atoms mostly along b, with 81% of its kinetic energy on I (73% on I3) and 19% on Cs; and the lowest mode of the waves that double the cell, at q = (0, 0, 1/2), is 18 cm⁻¹, moving the atoms mostly along b, with 60% of its kinetic energy on I (23% on I3 and 21% on I1) and 39% on Cs. Under 40 cm⁻¹ the fit can be off by tens of cm⁻¹, and can hide a weak instability. A mode can be low because its atoms are heavy, so these shares needn't show which atom is held most loosely.", "At 600 K its phonons are strongly damped. Heat then also shifts their frequencies, which is left out, and can change the value by a third or more.", "A separate calculation of its harmonic spectrum, by frozen waves, found no imaginary mode at its own wavevectors."]}, "run_times": {"this_property": ["Drawing of randomly displaced supercells: 2 s on 4 vCPUs (AMD EPYC).", "r²SCAN+rVV10 single point, 118 runs: from 7 s (30 atoms, 6 k-points) to 22 s (50 atoms, 2×2×2 k-mesh) on 16 vCPUs (AMD EPYC), summing to 21 min.", "r²SCAN+rVV10 single point, 28 runs: from 11 s (30 atoms, 2 k-points) to 21 s (30 atoms, 4 k-points) on 4 vCPUs (AMD EPYC), summing to 7.7 min.", "r²SCAN DFPT permittivity and Born charges with their ground state (10 atoms, 30 k-points, further k-points of its own for the field's response): 32 s on 16 vCPUs (AMD EPYC).", "phono3py and FourPhonon, phonon Boltzmann transport with three-phonon scattering and randomly sampled four-phonon processes, after a fit of force constants to given forces (10 atoms, 1,050 three-phonon q-points): 5.4 min on 16 vCPUs (AMD EPYC).", "Together these used 7.8 vCPU-hours."]}}